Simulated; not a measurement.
{"formula": "SrNiCuSi2", "space_group": "I-4m2", "property": "plasma frequency and Fermi velocity", "method": {"name": "r²SCAN", "program": "The DFT code and BoltzTraP2 26.3.1", "known_error": "In our tests on 28 metals, its plasma frequencies missed the measured ones by 13% in the median and were mostly too high, most of all in the magnets Fe and FeSn, at 1.7 and 2.6 times the measured."}, "notes": ["BoltzTraP2 interpolated the bands from 556 irreducible k-points. The sums over the Fermi surface are at 300 K, without spin–orbit coupling. The plasma frequency is Drude's, unscreened. All electrons are taken to have one mean free path λ, which isn't calculated. Correlations that make electrons heavier are left out."], "values": {"plasma_frequency_eV": 5.42, "rms_fermi_velocity_1e5_m_per_s": 5.98, "resistivity_times_mean_free_path_1e-16_ohm_m2": 10.7, "lowest_plasma_frequency_eV": 5.25, "highest_plasma_frequency_eV": 5.74, "resistivity_times_mean_free_path_along_best_axis_1e-16_ohm_m2": 10.7, "resistivity_times_mean_free_path_along_worst_axis_1e-16_ohm_m2": 10.8}, "structure": {"cell": {"a": 4.13, "c": 9.855}, "sites": [["Sr", "2a", 0, 0, 0], ["Ni", "2c", 0, 0.5, 0.25], ["Cu", "2d", 0, 0.5, 0.75], ["Si", "4e", 0, 0, 0.3676]], "relaxed_in": "r²SCAN", "starting_structure": "a calculated one from the Alexandria database"}, "ground_state": {"method": "r²SCAN", "program": "dft", "energy_above_hull_meV_per_atom": 57, "magnetic_order": "none"}, "notes_on_the_results": {"notes": ["The plasma frequency is 5.25 eV in the ab plane and 5.74 along c, with a root mean square of 5.42. On their own k-mesh, these sums have 0.53 states per eV and atom at the Fermi level.", "The resistivity times λ is 10.7 × 10⁻¹⁶ Ω m² in the ab plane and 10.8 along c, with a harmonic mean of 10.7."]}, "run_times": {"this_property": ["r²SCAN single point with band energies, 4 runs (5 atoms, 512 k-points): from 13 s (bands at 89 k-points) to 32 s (bands at 320 k-points) on 4 vCPUs (AMD EPYC), summing to 87 s.", "r²SCAN single point with band energies (5 atoms, 512 k-points, bands at 556 k-points): 9 s on 16 vCPUs (AMD EPYC).", "BoltzTraP2, band interpolation and Boltzmann transport, 3 runs (5 atoms, 4 bands): from 10 s (89 irreducible k-points) to 12 s (264 irreducible k-points) on 4 vCPUs (Intel Xeon), summing to 32 s.", "Together these used 10 vCPU-minutes."]}}